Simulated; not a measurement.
{"formula": "Bi3As", "space_group": "Pmm2", "property": "plasma frequency and Fermi velocity", "method": {"name": "r²SCAN+rVV10", "program": "The DFT code and BoltzTraP2 26.3.1", "known_error": "In our tests on 28 metals, its plasma frequencies missed the measured ones by 13% in the median and were mostly too high, most of all in the magnets Fe and FeSn, at 1.7 and 2.6 times the measured."}, "notes": ["BoltzTraP2 interpolated the bands from 13310 irreducible k-points. The sums over the Fermi surface are at 300 K, without spin–orbit coupling. The plasma frequency is Drude's, unscreened. All electrons are taken to have one mean free path λ, which isn't calculated. Correlations that make electrons heavier are left out."], "caution": "Some of these results are doubtful; see the notes after them.", "structure": {"cell": {"a": 4.287, "b": 6.219, "c": 4.833}, "sites": [["Bi", "1a", 0, 0, 0], ["Bi", "1b", 0, 0.5, 0.1226], ["Bi", "1c", 0.5, 0, 0.5674], ["As", "1d", 0.5, 0.5, 0.4986]], "relaxed_in": "r²SCAN+rVV10", "starting_structure": "a calculated one from the Alexandria database"}, "values": {"plasma_frequency_eV": 1.94, "rms_fermi_velocity_1e5_m_per_s": 7.74, "resistivity_times_mean_free_path_1e-16_ohm_m2": 117, "lowest_plasma_frequency_eV": 0.96, "highest_plasma_frequency_eV": 3.02, "resistivity_times_mean_free_path_along_best_axis_1e-16_ohm_m2": 55.8, "resistivity_times_mean_free_path_along_worst_axis_1e-16_ohm_m2": 305}, "ground_state": {"method": "r²SCAN+rVV10", "program": "dft", "energy_above_hull_meV_per_atom": 66, "magnetic_order": "none"}, "notes_on_the_results": {"notes": ["The plasma frequency is 3.02 eV along b, 1.11 along a and 0.96 along c, with a root mean square of 1.94. On their own k-mesh, these sums have 0.078 states per eV and atom at the Fermi level.", "The resistivity times λ is 55.8 × 10⁻¹⁶ Ω m² along b, 229 along a and 305 along c, with a harmonic mean of 117.", "These figures aren't quite converged: between the two densest k-meshes that were used, the lowest, the middle and the highest plasma frequency differ by 0.01, 0.01 and 0.10 eV, and their root mean square by 3%.", "The remaining notes are on the crystal's structure and ground state.", "Another structure of this formula, one built by analogy with a form of Bi₃Sb, in space group R3m, lies 27 meV per atom below the crystal."]}, "run_times": {"this_property": ["r²SCAN+rVV10 single point with band energies (4 atoms, 336 k-points, bands at 108 k-points): 22 s on 4 vCPUs (Intel Xeon).", "r²SCAN+rVV10 single point with band energies, 14 runs (4 atoms, 336 k-points): from 7 s (bands at 264 k-points) to 74 s (bands at 3,327 k-points) on 16 vCPUs (Intel Xeon), summing to 7.0 min.", "BoltzTraP2, band interpolation and Boltzmann transport, 4 runs (4 atoms): from 6 s (4 bands, 108 irreducible k-points) to 19 s (5 bands, 1,760 irreducible k-points) on 4 vCPUs, summing to 42 s.", "BoltzTraP2, band interpolation and Boltzmann transport, 2 runs (4 atoms, 5 bands): 71 s (4,774 irreducible k-points) and 11 min (13,310 irreducible k-points) on 32 vCPUs.", "Together these used 8.6 vCPU-hours."]}}